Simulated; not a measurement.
{"series": "a molecule that takes the H off one passivated site (at H114, a dangling bond on Si, backed by two Ge and one O) in a stack of HfO₂/SiO₂ on Si₀.₇₅Ge₀.₂₅(001), by the molecule", "what_changes": "the molecule", "about": "These values are gathered from the members' own records, and the series may have further members that aren't given here. A pair of members is compared in the methods that have both. The methods disagree on it if two put it in opposite orders, each by more than any stated margin, and it's otherwise too close to tell if one is within that margin. Signs are counted likewise. A percentage is null where the mean size is within the margin. Agreement between methods doesn't show that they're right.", "quantities": [{"quantity": "the barrier from the start, in eV", "methods_and_checks": [{"for": ["HF"], "about": "Plane-wave PAW DFT, with waves that fade out about a cutoff of 510 eV and end at 561, the one k-point (¼, ¼, ¼) and 0.01 eV of Gaussian smearing. A learned potential proposed each route, and r²SCAN and HSE06 each relaxed its ends and its elastic band, unless a member's note says otherwise. The other hybrids are single points on HSE06's path, and the other functionals on r²SCAN's. Each member has its own lowest route, so the partner atoms can differ, as well as what the series changes. A route has a start and an end. Each is this route's own local minimum, with the reactants or the products side by side, and their lowest form can lie well under it. A site alone was relaxed once from the clean stack's structure, with no search for lower forms. Against 10 measured activation energies of H₂'s reaction with dangling bonds and of the H's loss, with zero-point terms, HSE06 was 0.35 eV off on average (16% of their size). That missed our marks, but beat predicting no change between like cases. The others' mean misses were: HISS 0.36 eV (17%), r²SCAN 0.39 eV (18%). At the Si and Ge of a channel, its barriers counted from H₂ in the gas were on average 0.33 eV too low (21%), and its energies to free an H atom 0.48 eV too high (18%). Some of the measured barriers count from H₂ dissolved in the oxide, which could move that first error by 0.1 eV (6%) either way. Those are all in Si, SiGe, SiC or SiO₂, and no other material's, passivant's or step's energy was checked."}, {"for": ["H₂", "H₂O", "H₂S", "NH₃"], "about": "Plane-wave PAW DFT, with waves that fade out about a cutoff of 510 eV and end at 561, the one k-point (¼, ¼, ¼) and 0.01 eV of Gaussian smearing. A learned potential proposed each route, and r²SCAN and HSE06 each relaxed its ends and its elastic band, unless a member's note says otherwise. The other hybrids are single points on HSE06's path, and the other functionals on r²SCAN's. Each member has its own lowest route, so the partner atoms can differ, as well as what the series changes. A route has a start and an end. Each is this route's own local minimum, with the reactants or the products side by side, and their lowest form can lie well under it. Against 10 measured activation energies of H₂'s reaction with dangling bonds and of the H's loss, with zero-point terms, HSE06 was 0.35 eV off on average (16% of their size). That missed our marks, but beat predicting no change between like cases. The others' mean misses were: HISS 0.36 eV (17%), r²SCAN 0.39 eV (18%). At the Si and Ge of a channel, its barriers counted from H₂ in the gas were on average 0.33 eV too low (21%), and its energies to free an H atom 0.48 eV too high (18%). Some of the measured barriers count from H₂ dissolved in the oxide, which could move that first error by 0.1 eV (6%) either way. Those are all in Si, SiGe, SiC or SiO₂, and no other material's, passivant's or step's energy was checked."}], "members": [{"member": "HF", "note": "In HSE06 the molecule starts bonded to Hf266, 0.61 eV under the separated parts, so the barrier from the start includes freeing it from there. In HSE06 the program warned that an end may lie above its minimum, which would make the barrier from it too low. In r²SCAN another route's end, with the products placed otherwise, lies 0.19 eV under this one's, so the barrier from there is that much higher. The two paths differ in whether Hf266–H290 changes, so some of the functionals' spread may come from that.", "HSE06": 1.9, "HISS": 2.04, "r²SCAN": 1.93, "r²SCAN+rVV10": 1.95, "RPBE": 1.68}, {"member": "H₂", "note": "In r²SCAN another route's start, with the reactants placed otherwise, lies 0.68 eV under this one's, so the barrier from there is that much higher.", "HSE06": 1.71, "HISS": 1.86, "r²SCAN": 1.66, "r²SCAN+rVV10": 1.66, "RPBE": 1.61}, {"member": "H₂O", "note": "In HSE06 the molecule starts bonded to Hf266, 1.16 eV under the separated parts, so the barrier from the start includes freeing it from there. In HSE06 the path passes a well of at least 0.22 eV, so it is more than one step, and only one of its tops was climbed. In r²SCAN another route's end, with the products placed otherwise, lies 0.59 eV under this one's, so the barrier from there is that much higher.", "HSE06": 2.43, "HISS": 2.62, "r²SCAN": 2.42, "r²SCAN+rVV10": 2.44, "RPBE": 2.28}, {"member": "H₂S", "note": "In HSE06 the path passes a well of at least 0.23 eV, so it is more than one step, and only one of its tops was climbed. In r²SCAN another route's end, with the products placed otherwise, lies 0.26 eV under this one's, so the barrier from there is that much higher.", "HSE06": 1.62, "HISS": 1.75, "r²SCAN": 1.53, "r²SCAN+rVV10": 1.51, "RPBE": 1.44}, {"member": "NH₃", "note": "In HSE06 the molecule starts bonded to Hf266, 1.29 eV under the separated parts, so the barrier from the start includes freeing it from there. In r²SCAN another route's end, with the products placed otherwise, lies 0.29 eV under this one's, so the barrier from there is that much higher.", "HSE06": 2.73, "HISS": 2.94, "r²SCAN": 2.75, "r²SCAN+rVV10": 2.77, "RPBE": 2.55}], "agreement": {"margin": 0.05, "all methods": {"on_each_member's_sign": {"agree": 5, "disagree": 0}, "on_each_pair's_order": {"agree": 10, "disagree": 0}}, "HISS against HSE06": {"on_each_member's_sign": {"agree": 5, "disagree": 0}, "on_each_pair's_order": {"agree": 10, "disagree": 0}, "mean_difference": 0.164, "mean_absolute_difference_as_percent_of_the_mean_size": 7.9, "mean_absolute_difference_in_changes_between_members_as_percent_of_their_mean_size": 7.1}, "r²SCAN against HSE06": {"on_each_member's_sign": {"agree": 5, "disagree": 0}, "on_each_pair's_order": {"agree": 10, "disagree": 0}, "mean_difference": -0.02, "mean_absolute_difference_as_percent_of_the_mean_size": 1.9, "mean_absolute_difference_in_changes_between_members_as_percent_of_their_mean_size": 10.5}, "r²SCAN+rVV10 against HSE06": {"on_each_member's_sign": {"agree": 5, "disagree": 0}, "on_each_pair's_order": {"agree": 10, "disagree": 0}, "mean_difference": -0.012, "mean_absolute_difference_as_percent_of_the_mean_size": 2.5, "mean_absolute_difference_in_changes_between_members_as_percent_of_their_mean_size": 13.9}, "RPBE against HSE06": {"on_each_member's_sign": {"agree": 5, "disagree": 0}, "on_each_pair's_order": {"agree": 10, "disagree": 0}, "mean_difference": -0.166, "mean_absolute_difference_as_percent_of_the_mean_size": 8.0, "mean_absolute_difference_in_changes_between_members_as_percent_of_their_mean_size": 9.2}}}, {"quantity": "the reverse barrier, in eV", "methods_and_checks": [{"for": ["HF"], "about": "Plane-wave PAW DFT, with waves that fade out about a cutoff of 510 eV and end at 561, the one k-point (¼, ¼, ¼) and 0.01 eV of Gaussian smearing. A learned potential proposed each route, and r²SCAN and HSE06 each relaxed its ends and its elastic band, unless a member's note says otherwise. The other hybrids are single points on HSE06's path, and the other functionals on r²SCAN's. Each member has its own lowest route, so the partner atoms can differ, as well as what the series changes. A route has a start and an end. Each is this route's own local minimum, with the reactants or the products side by side, and their lowest form can lie well under it. A site alone was relaxed once from the clean stack's structure, with no search for lower forms. Against 10 measured activation energies of H₂'s reaction with dangling bonds and of the H's loss, with zero-point terms, HSE06 was 0.35 eV off on average (16% of their size). That missed our marks, but beat predicting no change between like cases. The others' mean misses were: HISS 0.36 eV (17%), r²SCAN 0.39 eV (18%). At the Si and Ge of a channel, its barriers counted from H₂ in the gas were on average 0.33 eV too low (21%), and its energies to free an H atom 0.48 eV too high (18%). Some of the measured barriers count from H₂ dissolved in the oxide, which could move that first error by 0.1 eV (6%) either way. Those are all in Si, SiGe, SiC or SiO₂, and no other material's, passivant's or step's energy was checked."}, {"for": ["H₂", "H₂O", "H₂S", "NH₃"], "about": "Plane-wave PAW DFT, with waves that fade out about a cutoff of 510 eV and end at 561, the one k-point (¼, ¼, ¼) and 0.01 eV of Gaussian smearing. A learned potential proposed each route, and r²SCAN and HSE06 each relaxed its ends and its elastic band, unless a member's note says otherwise. The other hybrids are single points on HSE06's path, and the other functionals on r²SCAN's. Each member has its own lowest route, so the partner atoms can differ, as well as what the series changes. A route has a start and an end. Each is this route's own local minimum, with the reactants or the products side by side, and their lowest form can lie well under it. Against 10 measured activation energies of H₂'s reaction with dangling bonds and of the H's loss, with zero-point terms, HSE06 was 0.35 eV off on average (16% of their size). That missed our marks, but beat predicting no change between like cases. The others' mean misses were: HISS 0.36 eV (17%), r²SCAN 0.39 eV (18%). At the Si and Ge of a channel, its barriers counted from H₂ in the gas were on average 0.33 eV too low (21%), and its energies to free an H atom 0.48 eV too high (18%). Some of the measured barriers count from H₂ dissolved in the oxide, which could move that first error by 0.1 eV (6%) either way. Those are all in Si, SiGe, SiC or SiO₂, and no other material's, passivant's or step's energy was checked."}], "members": [{"member": "HF", "note": "In HSE06 the molecule starts bonded to Hf266, 0.61 eV under the separated parts, so the barrier from the start includes freeing it from there. In HSE06 the program warned that an end may lie above its minimum, which would make the barrier from it too low. In r²SCAN another route's end, with the products placed otherwise, lies 0.19 eV under this one's, so the barrier from there is that much higher. The two paths differ in whether Hf266–H290 changes, so some of the functionals' spread may come from that.", "HSE06": 2.59, "HISS": 2.76, "r²SCAN": 2.46, "r²SCAN+rVV10": 2.46, "RPBE": 2.25}, {"member": "H₂", "note": "In r²SCAN another route's start, with the reactants placed otherwise, lies 0.68 eV under this one's, so the barrier from there is that much higher.", "HSE06": 2.34, "HISS": 2.5, "r²SCAN": 2.34, "r²SCAN+rVV10": 2.34, "RPBE": 2.32}, {"member": "H₂O", "note": "In HSE06 the molecule starts bonded to Hf266, 1.16 eV under the separated parts, so the barrier from the start includes freeing it from there. In HSE06 the path passes a well of at least 0.22 eV, so it is more than one step, and only one of its tops was climbed. In r²SCAN another route's end, with the products placed otherwise, lies 0.59 eV under this one's, so the barrier from there is that much higher.", "HSE06": 1.44, "HISS": 1.58, "r²SCAN": 1.44, "r²SCAN+rVV10": 1.44, "RPBE": 1.37}, {"member": "H₂S", "note": "In HSE06 the path passes a well of at least 0.23 eV, so it is more than one step, and only one of its tops was climbed. In r²SCAN another route's end, with the products placed otherwise, lies 0.26 eV under this one's, so the barrier from there is that much higher.", "HSE06": 1.14, "HISS": 1.18, "r²SCAN": 1.04, "r²SCAN+rVV10": 1.02, "RPBE": 1.08}, {"member": "NH₃", "note": "In HSE06 the molecule starts bonded to Hf266, 1.29 eV under the separated parts, so the barrier from the start includes freeing it from there. In r²SCAN another route's end, with the products placed otherwise, lies 0.29 eV under this one's, so the barrier from there is that much higher.", "HSE06": 1.33, "HISS": 1.48, "r²SCAN": 1.41, "r²SCAN+rVV10": 1.41, "RPBE": 1.25}], "agreement": {"margin": 0.05, "all methods": {"on_each_member's_sign": {"agree": 5, "disagree": 0}, "on_each_pair's_order": {"agree": 8, "disagree": 1, "too_close_to_tell": 1}}, "HISS against HSE06": {"on_each_member's_sign": {"agree": 5, "disagree": 0}, "on_each_pair's_order": {"agree": 10, "disagree": 0}, "mean_difference": 0.132, "mean_absolute_difference_as_percent_of_the_mean_size": 7.5, "mean_absolute_difference_in_changes_between_members_as_percent_of_their_mean_size": 7.2}, "r²SCAN against HSE06": {"on_each_member's_sign": {"agree": 5, "disagree": 0}, "on_each_pair's_order": {"agree": 9, "disagree": 0, "too_close_to_tell": 1}, "mean_difference": -0.03, "mean_absolute_difference_as_percent_of_the_mean_size": 3.5, "mean_absolute_difference_in_changes_between_members_as_percent_of_their_mean_size": 13.3}, "r²SCAN+rVV10 against HSE06": {"on_each_member's_sign": {"agree": 5, "disagree": 0}, "on_each_pair's_order": {"agree": 9, "disagree": 0, "too_close_to_tell": 1}, "mean_difference": -0.034, "mean_absolute_difference_as_percent_of_the_mean_size": 3.7, "mean_absolute_difference_in_changes_between_members_as_percent_of_their_mean_size": 13.8}, "RPBE against HSE06": {"on_each_member's_sign": {"agree": 5, "disagree": 0}, "on_each_pair's_order": {"agree": 9, "disagree": 1}, "mean_difference": -0.114, "mean_absolute_difference_as_percent_of_the_mean_size": 6.4, "mean_absolute_difference_in_changes_between_members_as_percent_of_their_mean_size": 16.9}}}, {"quantity": "the reaction energy, in eV", "methods_and_checks": [{"for": ["HF"], "about": "Plane-wave PAW DFT, with waves that fade out about a cutoff of 510 eV and end at 561, the one k-point (¼, ¼, ¼) and 0.01 eV of Gaussian smearing. A learned potential proposed each route, and r²SCAN and HSE06 each relaxed its ends and its elastic band, unless a member's note says otherwise. The other hybrids are single points on HSE06's path, and the other functionals on r²SCAN's. Each member has its own lowest route, so the partner atoms can differ, as well as what the series changes. A route has a start and an end. Each is this route's own local minimum, with the reactants or the products side by side, and their lowest form can lie well under it. A site alone was relaxed once from the clean stack's structure, with no search for lower forms. Against 10 measured activation energies of H₂'s reaction with dangling bonds and of the H's loss, with zero-point terms, HSE06 was 0.35 eV off on average (16% of their size). That missed our marks, but beat predicting no change between like cases. The others' mean misses were: HISS 0.36 eV (17%), r²SCAN 0.39 eV (18%). At the Si and Ge of a channel, its barriers counted from H₂ in the gas were on average 0.33 eV too low (21%), and its energies to free an H atom 0.48 eV too high (18%). Some of the measured barriers count from H₂ dissolved in the oxide, which could move that first error by 0.1 eV (6%) either way. Those are all in Si, SiGe, SiC or SiO₂, and no other material's, passivant's or step's energy was checked."}, {"for": ["H₂", "H₂O", "H₂S", "NH₃"], "about": "Plane-wave PAW DFT, with waves that fade out about a cutoff of 510 eV and end at 561, the one k-point (¼, ¼, ¼) and 0.01 eV of Gaussian smearing. A learned potential proposed each route, and r²SCAN and HSE06 each relaxed its ends and its elastic band, unless a member's note says otherwise. The other hybrids are single points on HSE06's path, and the other functionals on r²SCAN's. Each member has its own lowest route, so the partner atoms can differ, as well as what the series changes. A route has a start and an end. Each is this route's own local minimum, with the reactants or the products side by side, and their lowest form can lie well under it. Against 10 measured activation energies of H₂'s reaction with dangling bonds and of the H's loss, with zero-point terms, HSE06 was 0.35 eV off on average (16% of their size). That missed our marks, but beat predicting no change between like cases. The others' mean misses were: HISS 0.36 eV (17%), r²SCAN 0.39 eV (18%). At the Si and Ge of a channel, its barriers counted from H₂ in the gas were on average 0.33 eV too low (21%), and its energies to free an H atom 0.48 eV too high (18%). Some of the measured barriers count from H₂ dissolved in the oxide, which could move that first error by 0.1 eV (6%) either way. Those are all in Si, SiGe, SiC or SiO₂, and no other material's, passivant's or step's energy was checked."}], "members": [{"member": "HF", "note": "In HSE06 the molecule starts bonded to Hf266, 0.61 eV under the separated parts, so the barrier from the start includes freeing it from there. In HSE06 the program warned that an end may lie above its minimum, which would make the barrier from it too low. In r²SCAN another route's end, with the products placed otherwise, lies 0.19 eV under this one's, so the barrier from there is that much higher. The two paths differ in whether Hf266–H290 changes, so some of the functionals' spread may come from that.", "HSE06": -0.69, "HISS": -0.72, "r²SCAN": -0.53, "r²SCAN+rVV10": -0.51, "RPBE": -0.57}, {"member": "H₂", "note": "In r²SCAN another route's start, with the reactants placed otherwise, lies 0.68 eV under this one's, so the barrier from there is that much higher.", "HSE06": -0.62, "HISS": -0.64, "r²SCAN": -0.68, "r²SCAN+rVV10": -0.69, "RPBE": -0.71}, {"member": "H₂O", "note": "In HSE06 the molecule starts bonded to Hf266, 1.16 eV under the separated parts, so the barrier from the start includes freeing it from there. In HSE06 the path passes a well of at least 0.22 eV, so it is more than one step, and only one of its tops was climbed. In r²SCAN another route's end, with the products placed otherwise, lies 0.59 eV under this one's, so the barrier from there is that much higher.", "HSE06": 0.99, "HISS": 1.05, "r²SCAN": 0.98, "r²SCAN+rVV10": 1.0, "RPBE": 0.91}, {"member": "H₂S", "note": "In HSE06 the path passes a well of at least 0.23 eV, so it is more than one step, and only one of its tops was climbed. In r²SCAN another route's end, with the products placed otherwise, lies 0.26 eV under this one's, so the barrier from there is that much higher.", "HSE06": 0.48, "HISS": 0.57, "r²SCAN": 0.48, "r²SCAN+rVV10": 0.49, "RPBE": 0.35}, {"member": "NH₃", "note": "In HSE06 the molecule starts bonded to Hf266, 1.29 eV under the separated parts, so the barrier from the start includes freeing it from there. In r²SCAN another route's end, with the products placed otherwise, lies 0.29 eV under this one's, so the barrier from there is that much higher.", "HSE06": 1.4, "HISS": 1.46, "r²SCAN": 1.34, "r²SCAN+rVV10": 1.35, "RPBE": 1.3}], "agreement": {"margin": 0.05, "all methods": {"on_each_member's_sign": {"agree": 5, "disagree": 0}, "on_each_pair's_order": {"agree": 9, "disagree": 1}}, "HISS against HSE06": {"on_each_member's_sign": {"agree": 5, "disagree": 0}, "on_each_pair's_order": {"agree": 10, "disagree": 0}, "mean_difference": 0.032, "mean_absolute_difference_as_percent_of_the_mean_size": 6.2, "mean_absolute_difference_in_changes_between_members_as_percent_of_their_mean_size": 5.5}, "r²SCAN against HSE06": {"on_each_member's_sign": {"agree": 5, "disagree": 0}, "on_each_pair's_order": {"agree": 9, "disagree": 1}, "mean_difference": 0.006, "mean_absolute_difference_as_percent_of_the_mean_size": 6.9, "mean_absolute_difference_in_changes_between_members_as_percent_of_their_mean_size": 8.6}, "r²SCAN+rVV10 against HSE06": {"on_each_member's_sign": {"agree": 5, "disagree": 0}, "on_each_pair's_order": {"agree": 9, "disagree": 1}, "mean_difference": 0.016, "mean_absolute_difference_as_percent_of_the_mean_size": 7.7, "mean_absolute_difference_in_changes_between_members_as_percent_of_their_mean_size": 9.7}, "RPBE against HSE06": {"on_each_member's_sign": {"agree": 5, "disagree": 0}, "on_each_pair's_order": {"agree": 9, "disagree": 1}, "mean_difference": -0.056, "mean_absolute_difference_as_percent_of_the_mean_size": 12.4, "mean_absolute_difference_in_changes_between_members_as_percent_of_their_mean_size": 9.0}}}, {"quantity": "the top's height over the separated reactants, with the site neutral, any molecule in the gas and any carrier at the band edge of Si₀.₇₅Ge₀.₂₅, in eV", "methods_and_checks": [{"for": ["HF"], "about": "Plane-wave PAW DFT, with waves that fade out about a cutoff of 510 eV and end at 561, the one k-point (¼, ¼, ¼) and 0.01 eV of Gaussian smearing. A learned potential proposed each route, and r²SCAN and HSE06 each relaxed its ends and its elastic band, unless a member's note says otherwise. The other hybrids are single points on HSE06's path, and the other functionals on r²SCAN's. Each member has its own lowest route, so the partner atoms can differ, as well as what the series changes. A route has a start and an end. Each is this route's own local minimum, with the reactants or the products side by side, and their lowest form can lie well under it. A site alone was relaxed once from the clean stack's structure, with no search for lower forms. Against 10 measured activation energies of H₂'s reaction with dangling bonds and of the H's loss, with zero-point terms, HSE06 was 0.35 eV off on average (16% of their size). That missed our marks, but beat predicting no change between like cases. The others' mean misses were: HISS 0.36 eV (17%), r²SCAN 0.39 eV (18%). At the Si and Ge of a channel, its barriers counted from H₂ in the gas were on average 0.33 eV too low (21%), and its energies to free an H atom 0.48 eV too high (18%). Some of the measured barriers count from H₂ dissolved in the oxide, which could move that first error by 0.1 eV (6%) either way. Those are all in Si, SiGe, SiC or SiO₂, and no other material's, passivant's or step's energy was checked."}, {"for": ["H₂", "H₂O", "H₂S", "NH₃"], "about": "Plane-wave PAW DFT, with waves that fade out about a cutoff of 510 eV and end at 561, the one k-point (¼, ¼, ¼) and 0.01 eV of Gaussian smearing. A learned potential proposed each route, and r²SCAN and HSE06 each relaxed its ends and its elastic band, unless a member's note says otherwise. The other hybrids are single points on HSE06's path, and the other functionals on r²SCAN's. Each member has its own lowest route, so the partner atoms can differ, as well as what the series changes. A route has a start and an end. Each is this route's own local minimum, with the reactants or the products side by side, and their lowest form can lie well under it. Against 10 measured activation energies of H₂'s reaction with dangling bonds and of the H's loss, with zero-point terms, HSE06 was 0.35 eV off on average (16% of their size). That missed our marks, but beat predicting no change between like cases. The others' mean misses were: HISS 0.36 eV (17%), r²SCAN 0.39 eV (18%). At the Si and Ge of a channel, its barriers counted from H₂ in the gas were on average 0.33 eV too low (21%), and its energies to free an H atom 0.48 eV too high (18%). Some of the measured barriers count from H₂ dissolved in the oxide, which could move that first error by 0.1 eV (6%) either way. Those are all in Si, SiGe, SiC or SiO₂, and no other material's, passivant's or step's energy was checked."}], "members": [{"member": "HF", "note": "In HSE06 the molecule starts bonded to Hf266, 0.61 eV under the separated parts, so the barrier from the start includes freeing it from there. In HSE06 the program warned that an end may lie above its minimum, which would make the barrier from it too low. In r²SCAN another route's end, with the products placed otherwise, lies 0.19 eV under this one's, so the barrier from there is that much higher. The two paths differ in whether Hf266–H290 changes, so some of the functionals' spread may come from that.", "HSE06": 1.3, "HISS": 1.38, "r²SCAN": 1.1, "r²SCAN+rVV10": 0.95, "RPBE": 1.39}, {"member": "H₂", "note": "In r²SCAN another route's start, with the reactants placed otherwise, lies 0.68 eV under this one's, so the barrier from there is that much higher.", "HSE06": 2.23, "HISS": 2.36, "r²SCAN": 2.17, "r²SCAN+rVV10": 2.07, "RPBE": 2.42}, {"member": "H₂O", "note": "In HSE06 the molecule starts bonded to Hf266, 1.16 eV under the separated parts, so the barrier from the start includes freeing it from there. In HSE06 the path passes a well of at least 0.22 eV, so it is more than one step, and only one of its tops was climbed. In r²SCAN another route's end, with the products placed otherwise, lies 0.59 eV under this one's, so the barrier from there is that much higher.", "HSE06": 1.27, "HISS": 1.33, "r²SCAN": 1.06, "r²SCAN+rVV10": 0.86, "RPBE": 1.61}, {"member": "H₂S", "note": "In HSE06 the path passes a well of at least 0.23 eV, so it is more than one step, and only one of its tops was climbed. In r²SCAN another route's end, with the products placed otherwise, lies 0.26 eV under this one's, so the barrier from there is that much higher.", "HSE06": 1.4, "HISS": 1.4, "r²SCAN": 1.04, "r²SCAN+rVV10": 0.66, "RPBE": 1.85}, {"member": "NH₃", "note": "In HSE06 the molecule starts bonded to Hf266, 1.29 eV under the separated parts, so the barrier from the start includes freeing it from there. In r²SCAN another route's end, with the products placed otherwise, lies 0.29 eV under this one's, so the barrier from there is that much higher.", "HSE06": 1.44, "HISS": 1.51, "r²SCAN": 1.24, "r²SCAN+rVV10": 0.98, "RPBE": 1.81}], "agreement": {"margin": 0.05, "all methods": {"on_each_member's_sign": {"agree": 5, "disagree": 0}, "on_each_pair's_order": {"agree": 5, "disagree": 3, "too_close_to_tell": 2}}, "HISS against HSE06": {"on_each_member's_sign": {"agree": 5, "disagree": 0}, "on_each_pair's_order": {"agree": 7, "disagree": 0, "too_close_to_tell": 3}, "mean_difference": 0.068, "mean_absolute_difference_as_percent_of_the_mean_size": 4.5, "mean_absolute_difference_in_changes_between_members_as_percent_of_their_mean_size": 13.6}, "r²SCAN against HSE06": {"on_each_member's_sign": {"agree": 5, "disagree": 0}, "on_each_pair's_order": {"agree": 6, "disagree": 1, "too_close_to_tell": 3}, "mean_difference": -0.206, "mean_absolute_difference_as_percent_of_the_mean_size": 13.5, "mean_absolute_difference_in_changes_between_members_as_percent_of_their_mean_size": 29.6}, "r²SCAN+rVV10 against HSE06": {"on_each_member's_sign": {"agree": 5, "disagree": 0}, "on_each_pair's_order": {"agree": 5, "disagree": 2, "too_close_to_tell": 3}, "mean_difference": -0.424, "mean_absolute_difference_as_percent_of_the_mean_size": 27.7, "mean_absolute_difference_in_changes_between_members_as_percent_of_their_mean_size": 61.7}, "RPBE against HSE06": {"on_each_member's_sign": {"agree": 5, "disagree": 0}, "on_each_pair's_order": {"agree": 8, "disagree": 0, "too_close_to_tell": 2}, "mean_difference": 0.288, "mean_absolute_difference_as_percent_of_the_mean_size": 18.8, "mean_absolute_difference_in_changes_between_members_as_percent_of_their_mean_size": 43.7}}}]}